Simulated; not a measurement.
{"formula": "SrLa2InO", "space_group": "P4/mmm", "property": "orbital make-up of the electronic states", "method": {"name": "r²SCAN+rVV10, with Löwdin's projections of the states", "program": "our DFT code", "known_error": "In our tests on 61 crystals, our DFT code and VASP agreed within 0.05 eV on a centre and 1 point on a share nine times in ten, but another choice of orbitals often changes a share by 10 to 60% of itself, and typically moves a centre by 0.1 eV, or by 0.3 for an early metal's d and 0.7 for a metal's p."}, "notes": ["Our DFT code projects the states on free atoms' orbitals, made orthogonal by Löwdin's method, and our own script averages over energy, so counts and shares are approximate.", "A shell's centre is the mean energy of the middle 80% of its filled states, over all its element's atoms, and its marks are the means around their 10% and 90% points. Its count includes its share of the bonds, so a formally empty shell has one too.", "What a shell has below the lowest energy that is counted, as in the 2s bands of N, O and F, is left out, so its count can be short.", "Energies are from the Fermi level, and states are counted down to −12 eV, or −17 for In 5s. A shell may have gaps between its marks, so its centre is a mean and needn't be a level. Weight in a distant band can pull a mark far out, and the centre too.", "Densities of states are of both spins, and are converged to about 5%, except beside narrow peaks and in dips. Those at the Fermi level are averaged over about 0.1 eV, so beside a steep edge they take in its tail.", "The rest of the states lies in shells that aren't named, such as most elements' outer s, or in no orbital, as between the atoms. Most metals' empty p shells aren't projected on, so their neighbours' counts and shares take in part of that weight.", "The empty d shell of Sr is projected on for the shares, and not for the counts.", "The d shells of Sr and La are wide enough to take in part of the neighbours' states, so their weight in the filled states and at the Fermi level can be too high.", "The f shell of La is empty in the free atom, so its count is mixed in from other states, and its weight in the filled states and at the Fermi level depends much on the projection.", "These states are calculated without spin–orbit coupling, which would split In 5p."], "structure": {"cell": {"a": 5.072, "c": 5.122}, "sites": [["Sr", "1a", 0, 0, 0], ["La", "2e", 0, 0.5, 0.5], ["In", "1c", 0.5, 0.5, 0], ["O", "1b", 0, 0, 0.5]], "relaxed_in": "r²SCAN+rVV10", "starting_structure": "a calculated one from the Alexandria database"}, "values": {"filled_shells": {"La 5d": {"electrons_per_atom": 2.1, "centre_eV": -1.88, "lower_mark_eV": -5.6, "upper_mark_eV": -0.3}, "La 4f": {"electrons_per_atom": 0.1, "centre_eV": -2.54, "lower_mark_eV": -5.5, "upper_mark_eV": -0.3}, "In 5s": {"electrons_per_atom": 1.3, "centre_eV": -5.29, "lower_mark_eV": -5.7, "upper_mark_eV": -4.6}, "In 5p": {"electrons_per_atom": 2.6, "centre_eV": -1.28, "lower_mark_eV": -2.1, "upper_mark_eV": -0.6}, "O 2p": {"electrons_per_atom": 4.9, "centre_eV": -5.34, "lower_mark_eV": -6.1, "upper_mark_eV": -4.6}}, "states_at_the_fermi_level_per_eV_per_atom": 0.42, "mean_states_per_eV_per_atom_in_ranges_from_the_fermi_level": {"−1.5 to 0 eV": 0.67, "−0.3 to 0 eV": 0.36, "0 to 0.3 eV": 0.49, "0 to 1.5 eV": 1.11}, "shares_at_the_fermi_level_percent": {"La 5d": 69, "Sr 4d": 18, "La 4f": 7, "In 5p": 1, "O 2p": 1, "the rest": 3}, "states_at_the_fermi_level_per_eV_per_atom_of_its_element": {"Sr 4d": 0.39, "La 5d": 0.73, "La 4f": 0.077, "In 5s": 0.001, "In 5p": 0.031, "O 2p": 0.015}}, "ground_state": {"method": "r²SCAN+rVV10", "program": "our DFT code", "energy_above_hull_meV_per_atom": 20, "magnetic_order": "none"}, "notes_on_the_results": {"notes": ["Within 1.5 eV of the Fermi level the density of states, per eV and atom and averaged over about 0.1 eV, is highest (1.77) at the upper end of that range. Within 1.5 eV of the Fermi level it is lowest (0.33) at −0.30 eV."]}, "run_times": {"this_property": ["Our DFT code, r²SCAN+rVV10 single point with density of states, 2 runs (5 atoms, 7×7×7 k-mesh, 13×13×13 k-mesh for the density of states): 25 to 29 s each on 4 vCPUs (AMD EPYC).", "Of these, the runs added for the analysis of the shells (methods run: r²SCAN+rVV10) used 1.7 vCPU-minutes.", "Of these, the runs added for the analysis of the Fermi level (methods run: r²SCAN+rVV10) used 1.9 vCPU-minutes.", "A calculation may also rest on runs that weren't added for it."]}}